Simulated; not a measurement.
{"formula": "MoCrNi14", "space_group": "P4/mmm", "property": "orbital make-up of the electronic states", "method": {"name": "r²SCAN, with Löwdin's projections of the states", "program": "our DFT code", "known_error": "In our tests on 61 crystals, our DFT code and VASP agreed within 0.05 eV on a centre and 1 point on a share nine times in ten, but another choice of orbitals often changes a share by 10 to 60% of itself, and typically moves a centre by 0.1 eV, or by 0.3 for an early metal's d and 0.7 for a metal's p."}, "notes": ["Our DFT code projects the states on free atoms' orbitals, made orthogonal by Löwdin's method, and our own script averages over energy, so counts and shares are approximate.", "A shell's centre is the mean energy of the middle 80% of its filled states, over all its element's atoms, and its marks are the means around their 10% and 90% points. Its count includes its share of the bonds, so a formally empty shell has one too.", "Energies are from the Fermi level, and states are counted down to −12 eV, or −17 for Mo 4d and Cr 3d. A shell may have gaps between its marks, so its centre is a mean and needn't be a level. Weight in a distant band can pull a mark far out, and the centre too.", "Densities of states are of both spins, and are converged to about 5%, except beside narrow peaks and in dips. Those at the Fermi level are averaged over about 0.1 eV, so beside a steep edge they take in its tail.", "The rest of the states lies in shells that aren't named, such as most elements' outer s, or in no orbital, as between the atoms. Most metals' empty p shells aren't projected on, so their neighbours' counts and shares take in part of that weight.", "The remaining notes are on the crystal's structure and ground state.", "r²SCAN puts the magnetic metals Cr, Fe and Co too low in energy beside many of their compounds, so one that has been made can seem unstable, most of all where that element is among its competing phases.", "r²SCAN can give a metal moments that are too large, or that the real one lacks, and can choose the wrong order."], "caution": "The crystal's structure or ground state is in some doubt; see the notes after the results.", "structure": {"cell": {"a": 4.984, "c": 7.027}, "sites": [["Mo", "1a", 0, 0, 0], ["Cr", "1c", 0.5, 0.5, 0], ["Ni", "1b", 0, 0, 0.5], ["Ni", "1d", 0.5, 0.5, 0.5], ["Ni", "2e", 0, 0.5, 0.5], ["Ni", "2f", 0, 0.5, 0], ["Ni", "8r", 0.2503, 0.2503, 0.2548]], "relaxed_in": "r²SCAN", "starting_structure": "a calculated one from the Alexandria database"}, "values": {"filled_shells": {"Mo 4d": {"electrons_per_atom": 5.4, "centre_eV": -3.65, "lower_mark_eV": -5.4, "upper_mark_eV": -0.9}, "Cr 3d": {"electrons_per_atom": 5.0, "centre_eV": -2.55, "lower_mark_eV": -4.7, "upper_mark_eV": -0.5}, "Ni 3d": {"electrons_per_atom": 8.8, "centre_eV": -2.24, "lower_mark_eV": -4.2, "upper_mark_eV": -0.7}}, "states_at_the_fermi_level_per_eV_per_atom": 1.17, "mean_states_per_eV_per_atom_in_ranges_from_the_fermi_level": {"−1.5 to 0 eV": 1.77, "−0.3 to 0 eV": 1.17, "0 to 0.3 eV": 1.09, "0 to 1.5 eV": 0.79}, "shares_at_the_fermi_level_percent": {"Ni 3d": 86, "Cr 3d": 6, "Mo 4d": 4, "the rest": 5}, "states_at_the_fermi_level_per_eV_per_atom_of_its_element": {"Mo 4d": 0.75, "Cr 3d": 1.06, "Ni 3d": 1.15}}, "ground_state": {"method": "r²SCAN", "program": "our DFT code", "energy_above_hull_meV_per_atom": 38, "magnetic_order": "ferrimagnetic", "kind_of_order_is_decided_in_this_method": false}, "notes_on_the_results": {"notes": ["Within 1.5 eV of the Fermi level the density of states, per eV and atom and averaged over about 0.1 eV, is highest (2.45) at the lower end of that range. Within 1.5 eV of the Fermi level it is lowest (0.53) at the upper end of that range.", "The remaining notes are on the crystal's structure and ground state.", "The magnetic order is undecided, since the lowest states are too close to rank with confidence."]}, "run_times": {"this_property": ["Our DFT code, r²SCAN single point with density of states (16 atoms, 245 k-points, 1,690-point k-mesh for the density of states, spin-polarised): 51 s on 16 vCPUs (AMD EPYC)."]}}